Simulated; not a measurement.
{"title": "Ge₂H₆(g) → GeH₃* + GeH₃*, at two bonded surface atoms (bare Si and bare Si) on otherwise H-covered Si(110)", "sort": "dissociative adsorption", "process": "epitaxy on Si from the vapour, or its doping, pretreatment or contamination", "equation": "Ge₂H₆(g) → GeH₃* + GeH₃*", "surface": "H-covered Si(110): unreconstructed. Each dangling bond bears H, except at the reacting site. The site is two bonded surface atoms (Si and Si), which are bare. What it costs to uncover a site isn't counted. In the equation, * marks a group on the surface.", "molecules": ["digermane"], "series": [{"series": "dissociative adsorption, as the reaction changes (crystal: Si; face: (110); cover of the other sites: H; at two bonded surface atoms (bare Si and bare Si))", "what_changes": "the reaction", "here": "Ge₂H₆(g) → GeH₃* + GeH₃*"}, {"series": "dissociative adsorption, as the face changes (reaction: Ge₂H₆(g) → GeH₃* + GeH₃*; crystal: Si; cover of the other sites: H)", "what_changes": "the face", "here": "(110), at two bonded surface atoms (bare Si and bare Si)"}, {"series": "dissociative adsorption, as the crystal changes (reaction: Ge₂H₆(g) → GeH₃* + GeH₃*; face: (110); cover of the other sites: H; site: two bonded surface atoms)", "what_changes": "the crystal", "here": "Si, at two bonded surface atoms (bare Si and bare Si)"}, {"series": "dissociative adsorption, as the site changes (reaction: Ge₂H₆(g) → GeH₃* + GeH₃*; crystal: Si; face: (110); cover of the other sites: H)", "what_changes": "the site", "here": "at two bonded surface atoms (bare Si and bare Si)"}, {"series": "dissociative adsorption, as the site's atoms change (reaction: Ge₂H₆(g) → GeH₃* + GeH₃*; crystal: Si; face: (110); cover of the other sites: H; site: two bonded surface atoms)", "what_changes": "the site's atoms", "here": "at two bonded surface atoms (bare Si and bare Si)"}], "method": {"slab": "The slab has 5 atomic layers, and was built at the bulk's r²SCAN+rVV10 lattice constants. Its lowest layer is held, as is the underside's ending of H. The top's reconstruction and cover were chosen, and weren't tested against others. For this record DFT relaxed all but the 24 held atoms of the slab's 82 (Si₆₀H₂₂), in a periodic cell of 11.53 by 10.87 Å at 90° (1.25 nm²) that is 27.5 Å high.", "dft": "Plane-wave PAW DFT in our DFT code, with a cutoff of 510 eV (around which the plane waves fade out), a 2×2 mesh of k-points shifted from Γ by 0.5 and 0.5 of a step, Gaussian smearing of 0.02 eV and a dipole correction. Each gas is one molecule in a box, at the same cutoff. Structures were converged on r²SCAN+rVV10's own forces, to 0.03 eV/Å unless a doubt says otherwise, by our optimiser, in which a learned potential only chooses the next point. Each energy is then a single point with a search for lower electronic states, magnetic ones included. The values in HSE06-D3(BJ), rev-vdW-DF2 and RPBE are such single points on r²SCAN+rVV10's structures, and not those methods' own minima or saddles. RPBE has no dispersion term, so can put a state that dispersion binds, as it does a large adsorbed molecule, far too high.", "search": "Paths were searched with the potential PET-MAD (PET-MAD-S 1.6, learned from r²SCAN without spin), with D3(BJ) added. From 2 choices of reacting atoms it relaxed 100 poses with the bonds half made, tried to climb from 10 of them to saddles, and drove the bonds from 10 other starts, and found 12 paths, repeats included. 2 of the lowest paths were then tried in DFT. The record gives one that runs downhill from the gas if there is one, and otherwise the lowest, preferring those without side reactions. Each saddle has a negative curvature in DFT, and was followed down on both sides. A lower path, or another reaction altogether, may exist. Any barrier between the gas and the path's start wasn't searched for in DFT.", "clusters": "A value “on a cluster” is the slab's in HSE06-D3(BJ), plus the named method's less HSE06-D3(BJ)'s on H18Ge2Si6, which is cut from each structure around the reacting atoms, with H on its 10 cut bonds. A gas is its own cluster. Those runs are our DFT code's, all-electron and scalar-relativistic, with the functionals in x2c-TZVPPall with added diffuse functions, and with no counterpoise correction. CCSD(T) is on restricted Hartree–Fock orbitals, with a frozen core and frozen natural orbitals, in x2c-TZVPPall, and MP2 adds the step to x2c-QZVPPall with diffuse functions, without extrapolating. Whatever the cluster leaves out, such as most of a molecule's binding by dispersion, stays the hybrid's. As a test of the cut, the change from r²SCAN+rVV10 to HSE06-D3(BJ) in the barrier differs by 0.03 eV between cluster and slab, or 6% of that value.", "zero_point_terms": "They are harmonic, from the vibrations of 16 atoms at and around the reacting bonds, with all the others held. Each is for r²SCAN+rVV10's own states, and needn't suit a method whose value is between others.", "warnings": "The optimiser's points go through the program's interface for dynamics, which can warn of a trajectory's energy whenever the search jumps to an unrelated structure. A real change of electronic state at a given structure shows against its single point, and is then listed as a doubt."}, "known_errors": ["This sort of step missed our check against measurements. Against 3 measured activation energies of hydrides' and HCl's sticking on Si(001) and Ge(001), with zero-point terms added and the lowest of our mechanisms for each, r²SCAN+rVV10 was off by 0.33 eV on average (98% of their mean size), and too low in each. On the same structures the error was 0.26 eV (77%) in HSE06-D3(BJ), 0.21 eV (62%) in rev-vdW-DF2, 0.19 eV (57%) in RPBE. An apparent activation energy of sticking is only a rough measure of the saddle's energy from the gas.", "In 94 random steps of this kind, a second search with two to four times the tries found a path more than 0.1 eV lower, or one with no barrier, in 6, where barriers averaged 1.0 eV. Six slower ones hadn't ended, and neither search can find a mechanism that wasn't among its routes.", "On our structures, mostly of non-metals, VASP's single points repeated 133 of r²SCAN+rVV10's barriers to 0.008 eV on average (1% of their mean size), and 159 reaction energies to 0.012 eV (1%). A finer k-mesh moved such values by under 0.01 eV on average (under 1%), and by 0.17 eV at most.", "Energies are electronic ones, extrapolated to no smearing, with no zero-point, thermal or entropy terms and no spin–orbit coupling. They hold for this slab and coverage, and the slab's size wasn't varied for this case."], "doubts": ["Some of these results are doubtful; see the notes after them."], "reacting_bonds": {"site_and_mechanism": "GeH₃ goes to a surface Si atom and GeH₃ to the other", "bonds_to_form": ["Ge83–Si2", "Ge84–Si5"], "bonds_to_break": ["Ge83–Ge84"]}, "outcome": "One saddle was found on the path.", "values": [{"quantity": "barrier", "definition": "The energy of the saddle less that of the path's start.", "eV": {"r²SCAN+rVV10": 0.43, "CCSD(T) on a cluster": 0.61, "HSE06-D3(BJ)": 0.46, "rev-vdW-DF2": 0.39, "RPBE": 0.44, "ωB97M-V on a cluster": 0.62}, "agreement": "The slab's 3 methods with dispersion span 0.07 eV, or 16% of r²SCAN+rVV10's value.", "zero_point_term_to_add_eV": {"r²SCAN+rVV10": -0.07}}, {"quantity": "saddle's energy from the gas", "definition": "The energy of the saddle less that of the reactants apart. It's negative where the saddle lies below the gas's level.", "eV": {"r²SCAN+rVV10": -0.1, "CCSD(T) on a cluster": 0.1, "HSE06-D3(BJ)": -0.23, "rev-vdW-DF2": -0.12, "RPBE": 0.58, "ωB97M-V on a cluster": 0.03}, "agreement": "The slab's 3 methods with dispersion agree on the sign, and span 0.13 eV. RPBE, without dispersion, has the opposite sign to r²SCAN+rVV10. CCSD(T) on a cluster has the opposite sign to r²SCAN+rVV10. ωB97M-V on a cluster has the opposite sign to r²SCAN+rVV10.", "zero_point_term_to_add_eV": {"r²SCAN+rVV10": -0.05}}, {"quantity": "reverse barrier, with further reactions", "definition": "The energy of the saddle less that of the path's end. It isn't that of the equation as written, since other bonds have changed too (in the path's end, Si5–H86 formed).", "eV": {"r²SCAN+rVV10": 1.06, "CCSD(T) on a cluster": 1.32, "HSE06-D3(BJ)": 1.13, "rev-vdW-DF2": 0.98, "RPBE": 0.81, "ωB97M-V on a cluster": 1.3}, "agreement": "The slab's 3 methods with dispersion span 0.15 eV, or 14% of r²SCAN+rVV10's value.", "zero_point_term_to_add_eV": {"r²SCAN+rVV10": -0.05}}, {"quantity": "largest rise", "definition": "Each method's own largest rise from one state to a later one, between the reactants and the products, among the states that it calculated. In r²SCAN+rVV10 it's from the path's start to the saddle.", "eV": {"r²SCAN+rVV10": 0.43, "CCSD(T) on a cluster": 0.61, "HSE06-D3(BJ)": 0.46, "rev-vdW-DF2": 0.39, "RPBE": 0.58, "ωB97M-V on a cluster": 0.62}, "agreement": "The slab's 3 methods with dispersion span 0.07 eV, or 16% of r²SCAN+rVV10's value.", "zero_point_term_to_add_eV": {"r²SCAN+rVV10": -0.07}}, {"quantity": "adsorption energy", "definition": "The energy of the path's start less that of the reactants apart. It's negative where the gas binds, before it reacts. Only places near the reacting sites were searched.", "eV": {"r²SCAN+rVV10": -0.54, "CCSD(T) on a cluster": -0.51, "HSE06-D3(BJ)": -0.69, "rev-vdW-DF2": -0.51, "RPBE": 0.13, "ωB97M-V on a cluster": -0.59}, "agreement": "The slab's 3 methods with dispersion agree on the sign, and span 0.18 eV, or 33% of r²SCAN+rVV10's value. RPBE, without dispersion, has the opposite sign to r²SCAN+rVV10.", "zero_point_term_to_add_eV": {"r²SCAN+rVV10": 0.01}}, {"quantity": "reaction energy, with further reactions", "definition": "The energy of the path's end less that of the reactants apart. It's negative where the step releases energy. The product is the minimum in which this path ends, and may not be the lowest. It isn't that of the equation as written, since other bonds have changed too (in the path's end, Si5–H86 formed).", "eV": {"r²SCAN+rVV10": -1.16, "CCSD(T) on a cluster": -1.22, "HSE06-D3(BJ)": -1.36, "rev-vdW-DF2": -1.09, "RPBE": -0.24, "ωB97M-V on a cluster": -1.26}, "agreement": "The slab's 3 methods with dispersion agree on the sign, and span 0.27 eV, or 23% of r²SCAN+rVV10's value. RPBE, without dispersion, has the same sign as r²SCAN+rVV10.", "zero_point_term_to_add_eV": {"r²SCAN+rVV10": 0.0}}, {"quantity": "reaction energy to the lowest product found", "definition": "The same equation's energy, to the lowest product of a separate search over sites and conformers, which a learned potential proposed and DFT relaxed. No path to that product was calculated. This case's series take this value. Its route or site, before it relaxed: GeH₃ goes to a surface Si atom and GeH₃ to the other. In it Si2 is bonded to Si5, Si4, Si14 and Ge83; Si5 is bonded to Si2, Si3, Si17 and Ge84; Ge83 is bonded to H89, H88, H90 and Si2; Ge84 is bonded to H87, H86, H85 and Si5.", "eV": {"r²SCAN+rVV10": -2.57, "HSE06-D3(BJ)": -2.77, "rev-vdW-DF2": -2.33, "RPBE": -1.48}, "agreement": "The slab's 3 methods with dispersion agree on the sign, and span 0.44 eV, or 17% of r²SCAN+rVV10's value. RPBE, without dispersion, has the same sign as r²SCAN+rVV10."}], "rate_constants": {"about": "log₁₀ of rates in s⁻¹ over one saddle at one site, by harmonic transition-state theory. Each takes its method's energies, and r²SCAN+rVV10's quantum vibrations of the atoms that the zero-point terms cover, with those under 50 cm⁻¹ raised to that. The spread is that of the methods with dispersion. It isn't the whole error, since tunnelling, other paths, anharmonic motion and the other atoms' entropy are left out. None is given where a barrier is too low for the theory, or from a molecule that the method binds by under 3kT. They haven't been checked against measurements, and aren't rates of growth or etching.", "tables": [{"of": "From the gas over the saddle. It's for a free site and an ideal gas at 1 Torr, and holds while adsorbed molecules mostly desorb again. None is given where they would mostly fill the site.", "rates": [{"celsius": 400, "log10_per_second": {"r²SCAN+rVV10": 2.2, "CCSD(T) on a cluster": 0.7, "HSE06-D3(BJ)": 3.2, "rev-vdW-DF2": 2.3, "RPBE": -2.9, "ωB97M-V on a cluster": 1.2}, "spread_in_decades": 2.5}, {"celsius": 600, "log10_per_second": {"r²SCAN+rVV10": 2.1, "CCSD(T) on a cluster": 1.0, "HSE06-D3(BJ)": 2.9, "rev-vdW-DF2": 2.2, "RPBE": -1.8, "ωB97M-V on a cluster": 1.4}, "spread_in_decades": 1.9}, {"celsius": 800, "log10_per_second": {"r²SCAN+rVV10": 2.1, "CCSD(T) on a cluster": 1.2, "HSE06-D3(BJ)": 2.7, "rev-vdW-DF2": 2.2, "RPBE": -1.0, "ωB97M-V on a cluster": 1.5}, "spread_in_decades": 1.5}, {"celsius": 1000, "log10_per_second": {"r²SCAN+rVV10": 2.2, "CCSD(T) on a cluster": 1.4, "HSE06-D3(BJ)": 2.7, "rev-vdW-DF2": 2.2, "RPBE": -0.5, "ωB97M-V on a cluster": 1.6}, "spread_in_decades": 1.3}]}, {"of": "From the path's start over the saddle. The molecule can desorb instead, so this doesn't rank gases by how readily they react.", "rates": [{"celsius": 400, "log10_per_second": {"r²SCAN+rVV10": 9.8, "CCSD(T) on a cluster": 8.5, "HSE06-D3(BJ)": 9.6, "rev-vdW-DF2": 10.2, "RPBE": null, "ωB97M-V on a cluster": 8.4}, "spread_in_decades": 1.8}, {"celsius": 600, "log10_per_second": {"r²SCAN+rVV10": 10.5, "CCSD(T) on a cluster": 9.5, "HSE06-D3(BJ)": 10.4, "rev-vdW-DF2": 10.8, "RPBE": null, "ωB97M-V on a cluster": 9.4}, "spread_in_decades": 1.4}, {"celsius": 800, "log10_per_second": {"r²SCAN+rVV10": 10.9, "CCSD(T) on a cluster": 10.1, "HSE06-D3(BJ)": 10.8, "rev-vdW-DF2": 11.1, "RPBE": null, "ωB97M-V on a cluster": 10.0}, "spread_in_decades": 1.1}, {"celsius": 1000, "log10_per_second": {"r²SCAN+rVV10": 11.2, "CCSD(T) on a cluster": 10.5, "HSE06-D3(BJ)": 11.1, "rev-vdW-DF2": 11.4, "RPBE": null, "ωB97M-V on a cluster": 10.5}, "spread_in_decades": 0.9}]}]}, "notes": ["HSE06-D3(BJ)'s values, and those on a cluster that build on them, are less sure, since the program warned of the path's start (dispersion reference change)."], "states": {"about": "All of these are r²SCAN+rVV10's, unless a key names another method. An atom's number is its place in the cell, and a bonded neighbour is any atom within about 1.3 times the sum of the covalent radii, which at a saddle can be a mere contact. Energies count from the surface before the step, with any arriving gas far away. An imaginary wavenumber is from DFT's curvature along a direction that the optimiser's model gave, so its size is a lower limit. Stiff vibrations are the harmonic ones above 1300 cm⁻¹, of the atoms around the reacting bonds alone. Bader's charges are left out where their basins were doubtful, and on a slab with covalent bonds between like atoms, where their signs can mislead. Löwdin's are on another scale, and are too positive by the electrons that their orbitals miss, as their mean shows. A slab's gap and edges are those of the whole thin slab at its k-points, surface states and underside included, so they aren't the material's own. Those points omit Γ, so they can overstate even the slab's gap, and serve only to compare states. Where a molecule has no bound empty level, its LUMO is a state of its box. The dipole is the whole cell's, and is positive where its positive end is on top.", "in_order": [{"state": "the surface before the step", "is": "a minimum", "stiff_vibrations_per_cm": [2136, 2160], "bonded_neighbours_Å": {"Si2": "Si5 2.28, Si4 2.37, Si14 2.41", "Si5": "Si2 2.28, Si17 2.32, Si3 2.34"}, "loewdin_charges_e": {"Si2": -0.14, "Si5": 0.22, "mean of all atoms": 0.04}, "gap_eV": {"r²SCAN+rVV10": 1.0, "HSE06-D3(BJ)": 1.41}, "band_edges_from_the_vacuum_eV": {"r²SCAN+rVV10": {"highest_filled": -5.14, "lowest_empty": -4.15}, "HSE06-D3(BJ)": {"highest_filled": -5.35, "lowest_empty": -3.94}}, "dipole_e_Å": -0.07}, {"state": "the arriving gas", "is": "a molecule of Ge₂H₆", "lengths_Å": {"Ge83–Ge84": 2.4}, "stiff_vibrations_per_cm": [2136, 2141, 2145, 2146, 2155, 2156], "bonded_neighbours_Å": {"Ge83": "H90 1.52, H89 1.52, H88 1.52, Ge84 2.40", "Ge84": "H86 1.52, H87 1.52, H85 1.52, Ge83 2.40"}, "loewdin_charges_e": {"Ge83": 0.28, "Ge84": 0.28, "mean of all atoms": 0.04}, "homo_lumo_gap_eV": {"r²SCAN+rVV10": 6.99, "HSE06-D3(BJ)": 7.16}}, {"state": "the path's start", "is": "a minimum", "energy_eV": -0.54, "lengths_Å": {"Ge83–Si2": 3.76, "Ge84–Si5": 3.18, "Ge83–Ge84": 2.4}, "stiff_vibrations_per_cm": [1713, 2111, 2112, 2130, 2138, 2158, 2176, 2193], "bonded_neighbours_Å": {"Si2": "Si5 2.32, Si4 2.37, Si14 2.38", "Si5": "H86 1.79, Si2 2.32, Si17 2.35, Si3 2.35", "Ge83": "H88 1.52, H90 1.52, H89 1.53, Ge84 2.40", "Ge84": "H85 1.52, H87 1.53, H86 1.61, Ge83 2.40"}, "loewdin_charges_e": {"Si2": -0.23, "Si5": 0.23, "Ge83": 0.29, "Ge84": 0.37, "mean of all atoms": 0.04}, "gap_eV": {"r²SCAN+rVV10": 1.29, "HSE06-D3(BJ)": 1.74}, "dipole_e_Å": 0.35, "other_bonds_since_the_reactants": "Si5–H86 formed"}, {"state": "the saddle", "is": "a saddle", "energy_eV": -0.1, "lengths_Å": {"Ge83–Si2": 2.7, "Ge84–Si5": 2.72, "Ge83–Ge84": 2.53}, "angles_deg": {"Ge84–Ge83–Si2": 79, "Ge83–Ge84–Si5": 93}, "imaginary_wavenumber_per_cm": 130, "stiff_vibrations_per_cm": [1592, 1751, 2032, 2056, 2074, 2121, 2126, 2144], "bonded_neighbours_Å": {"Si2": "Si4 2.36, Si5 2.36, Si14 2.37, Ge83 2.70", "Si5": "H86 1.60, Si3 2.35, Si17 2.35, Si2 2.36, Ge84 2.72", "Ge83": "H88 1.52, H90 1.53, H89 1.60, Ge84 2.53, Si2 2.70", "Ge84": "H87 1.54, H85 1.54, H86 1.86, Ge83 2.53, Si5 2.72"}, "loewdin_charges_e": {"Si2": -0.1, "Si5": 0.17, "Ge83": 0.29, "Ge84": 0.28, "mean of all atoms": 0.04}, "gap_eV": {"r²SCAN+rVV10": 1.68, "HSE06-D3(BJ)": 2.09}, "dipole_e_Å": 0.0, "other_bonds_since_the_reactants": "Si5–H86 formed, and Ge84–H86 parted"}, {"state": "the path's end", "is": "a minimum", "energy_eV": -1.16, "lengths_Å": {"Ge83–Si2": 2.4, "Ge84–Si5": 2.6, "Ge83–Ge84": 3.59}, "stiff_vibrations_per_cm": [1476, 1946, 1973, 2122, 2151, 2152, 2160, 2162], "bonded_neighbours_Å": {"Si2": "Si4 2.35, Si5 2.35, Si14 2.37, Ge83 2.40", "Si5": "H86 1.62, Si3 2.34, Si2 2.35, Si17 2.37, Ge84 2.60", "Ge83": "H88 1.52, H90 1.52, H89 1.53, Si2 2.40", "Ge84": "H85 1.56, H87 1.57, H86 1.80, Si5 2.60"}, "loewdin_charges_e": {"Si2": 0.03, "Si5": 0.19, "Ge83": 0.24, "Ge84": 0.04, "mean of all atoms": 0.04}, "gap_eV": {"r²SCAN+rVV10": 2.0, "HSE06-D3(BJ)": 2.44}, "dipole_e_Å": -0.09, "other_bonds_since_the_reactants": "Si5–H86 formed"}]}, "structures": {"about": "Positions in Å of the reacting groups and the atoms that hold them, with the vacuum along +z. The slab is periodic in its plane, so two bonded atoms may be printed a cell apart. The minima and saddles are r²SCAN+rVV10's.", "the path's start": "Si2 3.79 1.12 15.16; Si3 7.68 1.36 14.84; Si4 2.00 2.65 14.86; Si5 5.60 2.44 14.60; Si14 3.86 0.05 13.04; Si17 5.75 4.11 12.95; Ge83 4.97 1.83 18.66; Ge84 6.04 3.65 17.51; H85 7.56 3.59 17.52; H86 5.67 3.63 15.94; H87 5.56 5.04 17.91; H88 5.53 0.50 18.20; H89 5.33 2.07 20.13; H90 3.46 1.91 18.48", "the saddle": "Si2 3.85 1.24 15.03; Si3 7.72 1.36 14.88; Si4 1.99 2.68 14.87; Si5 5.74 2.63 14.77; Si14 3.83 0.02 12.99; Si17 5.76 4.10 12.93; Ge83 4.04 0.85 17.69; Ge84 5.36 2.99 17.43; H85 6.75 3.06 18.12; H86 5.93 3.79 15.85; H87 4.64 4.28 17.86; H88 4.85 -0.44 17.68; H89 4.33 1.38 19.18; H90 2.53 0.67 17.81", "the path's end": "Si2 3.85 1.37 14.97; Si3 7.71 1.37 14.89; Si4 1.93 2.73 14.89; Si5 5.78 2.70 14.88; Si14 3.85 0.01 13.02; Si17 5.77 4.08 12.95; Ge83 3.94 0.31 17.12; Ge84 5.96 3.28 17.40; H85 7.24 4.17 17.46; H86 5.86 4.05 15.77; H87 4.91 4.41 17.65; H88 5.38 0.05 17.53; H89 3.30 1.28 18.11; H90 3.17 -1.00 17.16"}, "notes_on_the_results": {"doubts": ["At the path's end one of a fragment's own H atoms bridges to its site. The equation's product has no such bridge, and the way on to it wasn't calculated.", "By the path's end, Si5–H86 formed too. The equation doesn't show that, and the energies include it."]}, "run_times": ["relaxations with the learned potential PET-MAD and D3(BJ) (82 atoms): 29 s on 8 vCPUs (AMD EPYC).", "search for the step's paths with the learned potential PET-MAD and D3(BJ) (90 atoms): 2,061 s on 16 vCPUs (Intel Xeon).", "r²SCAN+rVV10 relaxation in our DFT code, with the learned potential PET-MAD choosing the steps, 6 runs (82 to 90 atoms): 33 to 56 s each on 16 vCPUs (AMD EPYC).", "r²SCAN+rVV10 single point in our DFT code, with a search for lower electronic states, 9 runs (82 to 90 atoms): 48 to 81 s each on 16 vCPUs (AMD EPYC).", "r²SCAN+rVV10 relaxation of a molecule in our DFT code, with the learned potential PET-MAD choosing the steps (8 atoms): 21 s on 8 vCPUs (AMD EPYC).", "r²SCAN+rVV10 single point of a molecule in our DFT code, with a search for lower electronic states (8 atoms): 20 s on 8 vCPUs (AMD EPYC).", "r²SCAN+rVV10 search for saddles and their ends in our DFT code, with the learned potential PET-MAD choosing the steps (90 atoms): 421 s on 16 vCPUs (AMD EPYC).", "rev-vdW-DF2 single point of a molecule in our DFT code, with a search for lower electronic states (8 atoms): 14 s on 8 vCPUs (AMD EPYC).", "RPBE single point of a molecule in our DFT code, with a search for lower electronic states (8 atoms): 6 s on 8 vCPUs (AMD EPYC).", "HSE06-D3(BJ) single point of a molecule in our DFT code, with a search for lower electronic states (8 atoms): 18 s on 8 vCPUs (AMD EPYC).", "rev-vdW-DF2 single point in our DFT code, with a search for lower electronic states, 2 runs (82 to 90 atoms): 45 to 52 s each on 16 vCPUs (AMD EPYC).", "RPBE single point in our DFT code, with a search for lower electronic states, 2 runs (82 to 90 atoms): 38 to 39 s each on 16 vCPUs (AMD EPYC).", "HSE06-D3(BJ) single point in our DFT code, with a search for lower electronic states, 2 runs (82 to 90 atoms): 13 to 14 s each on one H200.", "rev-vdW-DF2 single points on 3 structures in our DFT code, with a search for lower electronic states (90 atoms): 116 s on 16 vCPUs (AMD EPYC).", "RPBE single points on 3 structures in our DFT code, with a search for lower electronic states (90 atoms): 80 s on 16 vCPUs (AMD EPYC).", "HSE06-D3(BJ) single points on 3 structures in our DFT code, with a search for lower electronic states (90 atoms): 47 s on one H200.", "r²SCAN+rVV10 force constants by finite differences in our DFT code, 4 runs (82 to 90 atoms): 237 to 775 s each on 16 vCPUs (AMD EPYC).", "r²SCAN+rVV10 force constants by finite differences in our DFT code (8 atoms): 106 s on 8 vCPUs (AMD EPYC).", "search for the lowest product with the learned potential PET-MAD and D3(BJ) (90 atoms): 122 s on 16 vCPUs (Intel Xeon).", "ωB97M-V single point in our DFT code, with a search for lower electronic states (90 atoms): 42 s on one H200.", "single points of a molecule or a capped cluster in HSE06-D3(BJ), ωB97M-V, r²SCAN+rVV10, in a triple-zeta basis, in our DFT code, 5 runs (8 to 26 atoms): 7 to 35 s each on 8 vCPUs (AMD EPYC).", "CCSD(T) of a molecule or a capped cluster in a triple-zeta basis, with MP2 in a quadruple-zeta one, in our DFT code (18 atoms): 57 s on 16 vCPUs (AMD EPYC).", "CCSD(T) of a molecule or a capped cluster in a triple-zeta basis, with MP2 in a quadruple-zeta one, in our DFT code (8 atoms): 20 s on 8 vCPUs (AMD EPYC).", "CCSD(T) of a molecule or a capped cluster in a triple-zeta basis, with MP2 in a quadruple-zeta one, in our DFT code, 3 runs (26 atoms): 98 to 131 s each on 32 vCPUs (AMD EPYC)."]}